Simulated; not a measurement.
{"formula": "Mg11Rh2", "space_group": "I-43m", "property": "relaxed structure and formation energy", "method": {"name": "r²SCAN", "program": "dft", "known_error": "On alloys and other crystals with few anions or none in our tests, it missed measured formation enthalpies by 0.05 eV per atom and volumes by 1.5% on average. Its competing phases and elements may have used any of our builds. Put on one zero, their energies agreed within 0.13 meV per atom in nine of ten, but about one magnetic run in fifty ended in another state."}, "notes": ["A learned potential took the relaxation's first steps, and DFT finished it. No distortion of lower symmetry was looked for, except any that an order of spins or orbitals brings, so the crystal may be unstable against one.", "The hull is built from a list of measured and predicted phases of these elements, in the same method. Most of those were relaxed by a learned potential and then loosely by DFT, which in a few left the potential's cell as it was.", "In our tests the cohesive energies of 22 transition metals missed by 0.4 eV per atom on average, and a compound carries its elements' errors in proportion.", "The states at the Fermi level are averaged over about 0.1 eV.", "A label such as Mg1 counts that element's sites, in the structure's order.", "The formation energy is relative to hcp Mg and fcc Rh.", "Our list of phases has no other structure of this formula, so none was compared."], "values": {"formation_energy_eV_per_atom": -0.239, "energy_above_hull_meV_per_atom": 6, "cohesive_energy_eV_per_atom": 2.52, "band_gap_eV": 0.0, "states_at_fermi_level_per_eV_per_atom": 0.45, "unenhanced_sommerfeld_coefficient_mJ_per_K2_per_mol_of_atoms": 1.05, "density_g_per_cm3": 3.13, "volume_Å3_per_atom": 19.33, "magnetic_order": "none", "dimensions_of_bonding": 3, "is_polar": false, "nearest_neighbours_Å": {"Mg–Rh": 2.81, "Mg–Mg": 2.83}, "neighbours": {"Mg1": "3 Rh at 2.81 Å and 9 Mg (3 at 2.83, 3 at 2.86 and 3 at 2.91 Å) [icosahedron]", "Mg2": "11 Mg at 2.86 to 3.49 Å and 2 Rh at 2.97 Å", "Mg3": "2 Rh at 2.82 and 2.96 Å and 11 Mg at 2.91 to 3.49 Å", "Rh": "12 Mg at 2.81 to 2.97 Å [icosahedron]"}, "lowest_mixture_of_other_formulas": [{"formula": "Mg44Rh7", "space_group": "F-43m", "share_of_atoms": 0.915, "formation_energy_eV_per_atom": -0.228, "structure_is_from": "the Materials Project"}, {"formula": "Mg2Rh", "space_group": "I4/mmm", "share_of_atoms": 0.085, "formation_energy_eV_per_atom": -0.429, "structure_is_from": "the Materials Project"}], "energy_above_that_mixture_meV_per_atom": 6}, "structure": {"cell": {"a": 10.018}, "sites": [["Mg", "8c", 0.0999, 0.0999, 0.0999], ["Mg", "12e", 0.3482, 0, 0], ["Mg", "24g", 0.197, 0.197, 0.557], ["Rh", "8c", 0.3353, 0.3353, 0.3353]], "relaxed_in": "r²SCAN", "before_relaxation": {"source": "a guess, made by putting other elements into another crystal's structure, and relaxing or resizing it with learned potentials", "space_group": "I-43m", "cell": {"a": 10.048}, "sites": [["Mg", "8c", 0.1, 0.1, 0.1], ["Mg", "12e", 0.3492, 0, 0], ["Mg", "24g", 0.1973, 0.1973, 0.5555], ["Rh", "8c", 0.335, 0.335, 0.335]]}}, "notes_on_the_results": {"notes": ["The relaxed crystal is itself among the listed phases, one built by analogy with a form of Rh₂Zn₁₁.", "No lower state came from starting with parallel or opposed spins."]}, "run_times": {"relaxation_and_ground_state": ["The learned potential PET-MAD, first guess at the structure, which DFT may not use (26 atoms): 12 s on 4 vCPUs (AMD EPYC).", "r²SCAN single point, 4 runs (26 atoms): from 14 s (4×4×4 k-mesh, light settings) to 35 s (3×3×3 k-mesh, spin-polarised) on 4 vCPUs (Intel Xeon), summing to 1.8 min.", "r²SCAN single point, 5 runs: from 10 s (26 atoms, 6×6×6 k-mesh) to 49 s (52 atoms, 32 k-points, spin-polarised, light settings) on 16 vCPUs, summing to 2.2 min.", "r²SCAN relaxation (26 atoms, 5×5×5 k-mesh, 4 steps): 19 s on 16 vCPUs (Intel Xeon).", "r²SCAN single point with band energies (26 atoms, 5×5×5 k-mesh, bands at 29 k-points): 11 s on 16 vCPUs (AMD EPYC).", "Together these used 52 vCPU-minutes."]}}